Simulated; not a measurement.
{"material": "amorphous SiO₂/largely crystalline HfO₂ with an oxide layer of 50% Ra and 50% Zr", "family": "dipole layers between amorphous silica and largely crystalline hafnia", "design": {"dopant": "Zr", "codopant": "Ra", "share": 50}, "added_cations_1e14_per_cm2": {"Ra": 3.63, "Zr": 3.63}, "method": "Learned potentials made this structure. NEP89 quenched the two films, and PET-MAD relaxed them, and then, with every mass set to 25 u, melted the middle of the stack at 5000 K, held it at 3200 K for 4.5 ps, cooled it to 1400 K in 9 ps and then to 100 K, and relaxed it. r²SCAN at 500 eV (PAW, Γ point, dipole correction) then relaxed it for up to 12 steps, towards 0.12 eV/Å. Atoms tagged 0 stayed where the potentials put them, and those tagged 2 moved as one body. The undoped stacks' and crystalline oxides' values were calculated beforehand in the DFT code, with the same PAW files. A threshold shift is the vacuum step of a blank, which is the same stack with a layer of HfO₂, less this stack's.", "check_against_measurements": "This method missed its check: for six elements, differences between mean shifts were 0.32 V off, where 0.25 was allowed and predicting no change gives 0.44. That supports a large change's direction, and not its size. The other quantities are unchecked. No measured shift was compared for Ra. No measured shift was compared for Zr.", "limits": "There is no silicon channel, gate metal or fixed charge, and the layer was put at the interface by hand. The potentials have no explicit long-range electrostatics. PET-MAD's energies favour large dipoles more than r²SCAN's do, so it probably exaggerates differences between layers. The slab's free faces can set its gap. The melt's height is fixed by an assumed volume for each oxide, which the added thickness mostly repeats.", "note": "This is one small glass. Its step scatters from glass to glass by 0.6 to 1.2 V, depending on the layer, so only the mean of many is a prediction. A state's shares are as the DFT code divides it among the atoms, and another division would give other shares.", "zero_of_the_shifts": "The blank only adds HfO₂ to HfO₂, which should shift nothing, yet its vacuum step lies 0.26 ± 0.05 V from that of the stack with no layer, for an unknown cause. So the zero of these shifts is unsure by about that much, and those from the blank were mostly more negative than the measured ones.", "threshold_shift_of_all_cells_V": {"mean": -0.737, "standard_error": 0.071, "cells": 128, "mean_from_the_stack_with_no_layer": -0.472}, "r2SCAN": {"vacuum_step_hafnia_less_silica_eV": -0.376, "slab_gap_eV": 3.705, "highest_filled_state_shares": {"O": 0.95, "Si": 0.0, "Hf": 0.05, "Zr": 0.0, "Ra": 0.0}, "lowest_empty_state_shares": {"O": 0.45, "Si": 0.0, "Hf": 0.25, "Zr": 0.23, "Ra": 0.07}, "threshold_shift_V": -0.421, "largest_force_left_eV_per_angstrom": 0.117, "dopants": {"Ra": {"effective_coordination_number": 6.53, "oxygen_bond_angstrom": 2.844, "share_of_its_oxygens_on_Si": 0.3, "share_of_its_oxygens_on_Hf": 0.74}, "Zr": {"effective_coordination_number": 4.85, "oxygen_bond_angstrom": 2.051, "share_of_its_oxygens_on_Si": 0.4, "share_of_its_oxygens_on_Hf": 0.6}}, "Si_O_Si_bridges": 43, "oxygens_on_one_Si": 10, "O_O_bonds": 0}, "structure_from_the_learned_potentials": {"cell_angstrom": [10.5, 10.5, 30.0], "elements": "O Si O O Si O O O Si O O O Si Si O O Si O O Si Si Si O O O O O O O Si Si O O Si O Si Si O Si O O O O O O O Si O O Si O Si O Si O Si O O O Si O O O Si O O Si Si O O O O O O Hf O O Hf O Hf O Hf O O Hf O O O O O O Hf O O Hf Hf O O Hf O Hf O O O O O O Hf Hf Hf O Hf O Hf Hf O Hf O O O O Hf O O O Hf Hf O O Hf O O O Hf O O Hf O O O Hf O O O O O Zr Zr O Ra O Zr O O Ra Ra O O O O O O Zr Ra", "tags": "11101001111001111000000001101101110011010000100011111010011010010000101122212222121121212211212111112211211111222112112211221221122212111222122111111111111111111111", "positions_angstrom": [[0.113, 8.672, 18.876], [9.634, 9.449, 12.204], [5.956, 6.156, 9.337], [5.727, 4.44, 7.52], [2.879, 8.386, 10.962], [9.86, 3.636, 6.12], [4.069, 10.345, 7.859], [7.377, 7.956, 10.488], [8.515, 3.913, 13.515], [6.915, 3.85, 9.913], [4.278, 7.913, 10.304], [3.89, 1.062, 5.517], [5.192, 7.603, 6.305], [5.775, 0.928, 11.383], [0.887, 5.101, 10.403], [3.249, 5.715, 9.291], [1.682, 6.131, 9.448], [2.062, 2.992, 5.869], [9.553, 6.292, 6.278], [6.739, 4.906, 8.678], [4.602, 10.347, 6.314], [10.162, 10.208, 6.746], [0.714, 2.523, 8.057], [4.682, 3.587, 5.432], [3.867, 2.398, 7.775], [8.229, 8.774, 12.746], [2.076, 1.276, 12.451], [0.279, 1.008, 5.949], [8.961, 2.299, 9.524], [8.5, 8.649, 9.551], [3.622, 2.554, 6.156], [2.936, 8.239, 12.602], [4.744, 1.549, 12.438], [6.805, 8.516, 11.883], [6.201, 0.14, 6.481], [4.479, 6.776, 9.148], [1.574, 7.716, 13.369], [0.613, 1.346, 10.455], [4.22, 1.172, 8.801], [3.111, 1.648, 9.899], [7.399, 4.626, 5.544], [4.439, 8.884, 5.607], [8.222, 4.952, 7.992], [5.248, 6.187, 5.51], [5.497, 0.99, 9.76], [1.017, 6.368, 7.986], [5.783, 4.693, 5.928], [9.318, 7.638, 8.614], [0.654, 3.861, 12.676], [0.412, 5.299, 11.958], [2.476, 9.881, 10.654], [2.11, 0.923, 10.884], [9.785, 0.411, 12.745], [8.778, 4.847, 6.445], [5.929, 9.845, 11.81], [7.301, 9.563, 6.984], [8.658, 9.953, 6.205], [8.739, 3.564, 11.906], [1.544, 2.095, 14.782], [10.303, 7.266, 7.37], [7.217, 1.642, 11.448], [10.142, 0.188, 8.3], [4.367, 7.405, 7.675], [7.948, 2.853, 10.666], [7.586, 9.566, 8.587], [0.325, 8.695, 6.716], [10.347, 1.604, 9.068], [0.586, 2.57, 6.441], [9.553, 6.17, 12.017], [6.732, 8.081, 6.582], [9.52, 9.378, 10.59], [1.685, 7.519, 10.308], [8.752, 9.44, 22.553], [5.253, 6.717, 22.752], [1.754, 8.191, 24.138], [8.456, 2.74, 18.62], [3.495, 1.795, 24.562], [10.5, 0.354, 23.032], [5.246, 4.187, 22.556], [10.5, 5.603, 23.039], [7.09, 2.781, 20.716], [5.255, 8.19, 24.143], [7.182, 7.536, 17.663], [5.523, 5.209, 18.777], [7.001, 0.353, 23.039], [0.008, 6.582, 17.175], [6.999, 1.792, 24.567], [5.469, 10.4, 18.544], [0.003, 9.486, 24.505], [1.751, 6.716, 22.75], [10.382, 5.503, 20.885], [8.83, 3.854, 20.346], [1.75, 1.467, 22.746], [6.566, 9.858, 15.885], [8.747, 2.939, 24.143], [8.125, 9.0, 16.673], [0.169, 3.045, 20.293], [3.616, 5.171, 20.784], [6.932, 1.533, 19.056], [7.001, 5.362, 20.952], [1.747, 2.939, 24.139], [7.006, 9.486, 24.515], [8.599, 5.407, 18.913], [0.31, 8.551, 12.864], [3.503, 7.047, 24.562], [4.258, 2.79, 15.439], [1.676, 6.13, 19.256], [5.428, 4.06, 20.535], [0.249, 2.016, 13.326], [3.582, 6.433, 18.655], [10.5, 1.792, 24.563], [3.501, 5.604, 23.037], [8.752, 6.717, 22.751], [4.068, 3.217, 17.579], [1.646, 4.398, 20.415], [8.75, 1.47, 22.75], [6.875, 6.723, 19.403], [9.395, 5.085, 14.359], [3.505, 9.489, 24.514], [0.004, 7.044, 24.566], [4.966, 2.555, 19.354], [8.879, 9.667, 20.273], [5.258, 9.437, 22.557], [5.251, 1.466, 22.753], [2.935, 8.019, 17.626], [8.754, 8.19, 24.14], [7.0, 5.602, 23.04], [8.502, 7.697, 20.178], [3.563, 0.14, 20.85], [3.5, 0.353, 23.036], [6.991, 4.235, 24.517], [1.757, 9.438, 22.552], [10.06, 9.458, 16.246], [5.247, 2.941, 24.142], [3.646, 5.26, 17.025], [10.301, 0.248, 20.932], [10.159, 6.734, 19.229], [8.742, 4.189, 22.559], [7.005, 7.043, 24.568], [1.748, 4.188, 22.556], [5.105, 9.637, 20.381], [10.493, 4.235, 24.513], [3.496, 4.238, 24.514], [3.998, 10.409, 14.966], [2.466, 3.526, 18.799], [6.975, 0.023, 20.778], [0.962, 8.266, 16.881], [3.481, 1.579, 14.064], [1.795, 7.733, 14.965], [7.618, 4.432, 16.608], [9.0, 2.605, 14.315], [5.069, 0.546, 16.632], [8.05, 7.496, 15.234], [8.239, 10.344, 18.46], [4.806, 7.788, 14.986], [1.368, 4.753, 15.495], [6.112, 2.19, 17.19], [5.039, 7.691, 19.74], [7.127, 4.761, 13.651], [1.481, 6.156, 12.922], [3.363, 1.37, 17.382], [6.248, 7.32, 12.801], [8.19, 6.618, 13.516], [1.532, 0.883, 19.193]]}, "structure_after_r2SCAN": {"cell_angstrom": [10.5, 10.5, 30.0], "elements": "O Si O O Si O O O Si O O O Si Si O O Si O O Si Si Si O O O O O O O Si Si O O Si O Si Si O Si O O O O O O O Si O O Si O Si O Si O Si O O O Si O O O Si O O Si Si O O O O O O Hf O O Hf O Hf O Hf O O Hf O O O O O O Hf O O Hf Hf O O Hf O Hf O O O O O O Hf Hf Hf O Hf O Hf Hf O Hf O O O O Hf O O O Hf Hf O O Hf O O O Hf O O Hf O O O Hf O O O O O Zr Zr O Ra O Zr O O Ra Ra O O O O O O Zr Ra", "tags": "11101001111001111000000001101101110011010000100011111010011010010000101122212222121121212211212111112211211111222112112211221221122212111222122111111111111111111111", "positions_angstrom": [[0.107, 8.422, 18.896], [9.65, 9.342, 12.218], [5.961, 6.158, 9.327], [5.727, 4.44, 7.52], [2.86, 8.353, 10.968], [9.86, 3.636, 6.12], [4.069, 10.345, 7.859], [7.372, 7.935, 10.479], [8.531, 3.822, 13.443], [6.895, 3.823, 9.89], [4.266, 7.912, 10.298], [3.89, 1.062, 5.517], [5.192, 7.603, 6.305], [5.786, 0.896, 11.388], [0.922, 5.025, 10.36], [3.263, 5.7, 9.266], [1.692, 6.095, 9.44], [2.062, 2.992, 5.869], [9.553, 6.292, 6.278], [6.739, 4.906, 8.678], [4.602, 10.347, 6.314], [10.162, 10.208, 6.746], [0.714, 2.523, 8.057], [4.682, 3.587, 5.432], [3.867, 2.398, 7.775], [8.232, 8.702, 12.74], [2.113, 1.25, 12.442], [0.279, 1.008, 5.949], [8.94, 2.285, 9.455], [8.494, 8.637, 9.557], [3.622, 2.554, 6.156], [2.926, 8.162, 12.598], [4.771, 1.533, 12.44], [6.801, 8.468, 11.889], [6.201, 0.14, 6.481], [4.479, 6.776, 9.148], [1.583, 7.59, 13.362], [0.6, 1.338, 10.463], [4.22, 1.172, 8.801], [3.081, 1.61, 9.873], [7.399, 4.626, 5.544], [4.439, 8.884, 5.607], [8.222, 4.952, 7.992], [5.248, 6.187, 5.51], [5.484, 0.983, 9.764], [1.017, 6.368, 7.986], [5.783, 4.693, 5.928], [9.318, 7.638, 8.614], [0.663, 3.748, 12.604], [0.424, 5.205, 11.917], [2.432, 9.845, 10.664], [2.1, 0.895, 10.883], [9.843, 0.29, 12.773], [8.778, 4.847, 6.445], [5.95, 9.815, 11.79], [7.301, 9.563, 6.984], [8.658, 9.953, 6.205], [8.756, 3.509, 11.833], [1.516, 1.945, 14.782], [10.303, 7.266, 7.37], [7.242, 1.59, 11.4], [10.142, 0.188, 8.3], [4.367, 7.405, 7.675], [7.938, 2.816, 10.617], [7.586, 9.566, 8.587], [0.325, 8.695, 6.716], [10.347, 1.604, 9.068], [0.586, 2.57, 6.441], [9.57, 6.087, 11.931], [6.732, 8.081, 6.582], [9.532, 9.332, 10.597], [1.681, 7.475, 10.304], [8.828, 9.094, 22.52], [5.328, 6.371, 22.719], [1.829, 7.845, 24.105], [8.489, 2.445, 18.588], [3.57, 1.45, 24.529], [10.575, 0.009, 22.999], [5.321, 3.842, 22.523], [10.575, 5.258, 23.006], [7.159, 2.483, 20.699], [5.33, 7.844, 24.11], [7.233, 7.242, 17.584], [5.566, 4.849, 18.687], [7.076, 0.007, 23.006], [0.108, 6.349, 17.177], [7.074, 1.447, 24.534], [5.489, 10.115, 18.569], [0.078, 9.14, 24.472], [1.826, 6.371, 22.717], [10.428, 5.216, 20.852], [8.91, 3.553, 20.295], [1.825, 1.121, 22.713], [6.565, 9.591, 15.874], [8.822, 2.594, 24.11], [8.137, 8.765, 16.652], [0.272, 2.809, 20.186], [3.695, 4.884, 20.797], [6.967, 1.256, 19.051], [7.057, 5.052, 20.902], [1.823, 2.593, 24.106], [7.081, 9.141, 24.482], [8.678, 5.096, 18.854], [0.302, 8.415, 12.878], [3.578, 6.701, 24.529], [4.116, 2.954, 15.351], [1.738, 5.963, 19.303], [5.481, 3.757, 20.498], [0.265, 1.925, 13.309], [3.608, 6.259, 18.626], [10.575, 1.446, 24.53], [3.576, 5.258, 23.004], [8.827, 6.371, 22.718], [4.187, 3.115, 17.498], [1.73, 4.181, 20.37], [8.825, 1.124, 22.717], [6.944, 6.359, 19.292], [9.44, 4.976, 14.245], [3.58, 9.143, 24.481], [0.079, 6.698, 24.533], [5.038, 2.261, 19.316], [8.97, 9.36, 20.204], [5.333, 9.092, 22.524], [5.326, 1.12, 22.72], [2.984, 7.898, 17.66], [8.829, 7.845, 24.107], [7.075, 5.256, 23.007], [8.496, 7.394, 20.119], [3.668, -0.215, 20.85], [3.575, 0.007, 23.003], [7.066, 3.889, 24.484], [1.832, 9.092, 22.52], [10.087, 9.223, 16.247], [5.322, 2.595, 24.109], [3.693, 5.214, 16.964], [10.362, -0.04, 20.892], [10.2, 6.463, 19.201], [8.817, 3.844, 22.526], [7.08, 6.697, 24.535], [1.823, 3.842, 22.523], [5.209, 9.291, 20.386], [10.568, 3.889, 24.48], [3.571, 3.892, 24.481], [4.053, 10.366, 14.936], [2.607, 3.423, 18.732], [7.046, -0.27, 20.754], [1.0, 8.069, 16.888], [3.497, 1.544, 14.098], [1.834, 7.567, 14.954], [7.851, 4.048, 16.519], [8.985, 2.505, 14.252], [5.092, 0.282, 16.691], [8.143, 7.325, 15.173], [8.242, 10.065, 18.427], [4.792, 7.613, 14.997], [1.51, 4.608, 15.405], [6.141, 1.937, 17.101], [5.138, 7.371, 19.697], [7.134, 4.636, 13.611], [1.506, 6.046, 12.87], [3.446, 1.269, 17.269], [6.242, 7.261, 12.779], [8.197, 6.501, 13.457], [1.724, 0.65, 19.247]]}, "run_times": ["melt and quench of 2 cells with the learned potential PET-MAD, 64 runs (164 atoms): 1,951 to 5,797 s each on 4 vCPUs (AMD EPYC, Intel Xeon).", "r²SCAN relaxation, 128 runs (164 atoms): 260 to 1,866 s each on 16 vCPUs (AMD EPYC, Intel Xeon).", "HSE06 single point, 4 runs (164 atoms): 632 to 1,075 s each on 16 vCPUs (AMD EPYC, Intel Xeon)."]}